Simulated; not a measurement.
{"property": "how strain changes a point defect's energies", "host": "C54 TiSi2", "formula": "TiSi2", "defect": "Sn on a site of Si", "symbol": "Sn_Si", "method": "Plane-wave PAW DFT, in a supercell of 96 sites with 4×4×4 k-points, Methfessel–Paxton smearing of 0.2 eV and the defect's own symmetry, at 0 K and without vibrations, dispersion or spin–orbit coupling. It started on that site and was rattled and relaxed, and no other site was searched. PBEsol relaxed the atoms to 0.005 eV/Å without strain, and to 0.01 at each strain of the series. r²SCAN and RPBE each moved the atoms again, without strain. Each method has its own lattice and elastic constants, and its cutoff's middle is 390 eV in PBEsol, 450 eV in r²SCAN and 390 eV in RPBE. Each relaxed cell was searched for lower electronic states of that symmetry. A strained one starts from the unstrained structure and magnetic order, so another form may come lower under strain. Dipoles come from the stress less the perfect supercell's, averaged over the defect's own symmetry.", "known_error": "On about 4×4×4 k-points the main method (PBEsol, or RPBE in Fe, Co and Ni) missed 63 measured volumes of solutes and vacancies in elemental metals by just over 25% of their mean size on average, with every clear sign right, which narrowly fails a mark that was set beforehand. It was worst in iron and for both vacancies that were checked, whose contractions came out about twice the measured ones. No compound was checked. The series' departures from straight lines depend on the k-mesh, and are unsure.", "definitions": "Strain and stress are positive in tension. The conventional cell's a lies along x and its b in the plane of x and y, and tensors are listed as xx, yy, zz, yz, xz and xy. The elastic dipole is minus the formation energy's slope in the strain, with the atoms' chemical potentials fixed. The relaxation volume is that energy's slope in the pressure, where 1 Å³ is 6.24 meV/GPa. It's the crystal's change of volume at a fixed number of sites. An atom's listed neighbours are only its nearest, and may leave out bonds that are over about a tenth longer. Under biaxial strain the crystal is a film on the named plane with a free face, and under uniaxial stress a bar along the named direction with free sides, both by linear elasticity.", "notes": ["In this host the slopes under biaxial strain or uniaxial stress may depend on the k-mesh. In three of eight repeats on a finer k-mesh in non-cubic metals, a single defect's slope under biaxial strain or uniaxial stress moved by 12 to 17%, while its volume held."], "host_crystal": {"space_group": "Fddd", "a_b_c_Å": {"PBEsol": [4.761, 8.179, 8.499], "r²SCAN": [4.779, 8.228, 8.52], "RPBE": [4.836, 8.321, 8.611]}, "volume_per_atom_Å3": {"PBEsol": 13.79, "r²SCAN": 13.96, "RPBE": 14.44}, "bulk_modulus_GPa": {"PBEsol": 151, "r²SCAN": 147, "RPBE": 133}, "elastic_constants_in_PBEsol_GPa": {"C11": 336, "C12": 31, "C13": 87, "C22": 338, "C23": 27, "C33": 428, "C44": 76, "C55": 111, "C66": 124}}, "structure_in_PBEsol": {"point_group_within_0.04_Å": "2", "in_words": "One Sn has 2 Ti at 2.63 Å, 5 Si at 2.65 to 2.83 Å and 3 Ti at 2.79 to 2.82 Å, and lies on a site of Si, which in the perfect crystal has 10 neighbours at a mean 2.65 Å.", "nearest_atoms_Å": ["Sn 0.00 0.00 0.00", "Ti -1.23 -0.73 2.20", "Ti 1.23 -0.73 -2.20", "Si -1.28 0.68 -2.22", "Si 1.28 0.68 2.22", "Si 0.00 2.78 0.00", "Ti -2.42 1.37 -0.01", "Ti 2.42 1.37 0.01", "Ti 0.00 -2.82 0.00", "Si -2.43 -1.45 0.02", "Si 2.43 -1.45 -0.02"]}, "Bader_charges_and_volumes_in_PBEsol": "Sn -0.28 e and 18.3 Å³; the perfect host's Si -0.54 e and 15.6 Å³; the perfect host's Ti +1.08 e and 10.2 Å³", "elastic_dipole_eV": {"PBEsol": [10.0, 8.4, 10.3, 0.0, -0.1, 0.0], "r²SCAN": [10.3, 8.6, 10.7, 0.0, 0.0, 0.0], "RPBE": [9.9, 8.2, 10.1, 0.0, 0.0, 0.0]}, "relaxation_volume_Å3": {"PBEsol": 10.0, "r²SCAN": 10.6, "RPBE": 11.2}, "slopes_of_the_formation_energy": {"meV_per_%_of_biaxial_strain": {"(0 0 1)": {"PBEsol": -157, "r²SCAN": -162, "RPBE": -154}}, "meV_per_%_of_strain_under_uniaxial_stress": {"[1 0 0]": {"PBEsol": -74, "r²SCAN": -78, "RPBE": -73}}}, "agreement_of_the_methods": "Each of the defect's volumes and slopes has 3 methods. Of the 3 that aren't close to zero, they agree on every sign, and their range is a median 6% of the largest size.", "series_in_PBEsol": {"hydrostatic_pressure": {"volume_change_%": [-1.5, 0.0, 1.5], "pressure_GPa": [2.35, 0.0, -2.19], "defect": {"change_in_formation_energy_meV": [144, 0, -140], "mean_distance_from_Sn_to_its_5_nearest_Ti_Å": [2.714, 2.729, 2.744]}}, "biaxial_strain_on_(0 0 1)": {"strain_%": [-2.0, -1.0, 0.0, 1.0, 2.0], "stress_GPa": [-7.89, -3.73, 0.0, 3.33, 6.28], "volume_change_per_unit_strain": 1.73, "defect": {"change_in_formation_energy_meV": [331, 161, 0, -153, -300], "mean_distance_from_Sn_to_its_5_nearest_Ti_Å": [2.691, 2.71, 2.729, 2.748, 2.767]}}, "uniaxial_stress_along_[1 0 0]": {"strain_%": [-1.0, 0.0, 1.0], "stress_GPa": [-3.27, 0.0, 3.06], "volume_change_per_unit_strain": 0.73, "defect": {"change_in_formation_energy_meV": [74, 0, -73], "mean_distance_from_Sn_to_its_5_nearest_Ti_Å": [2.72, 2.729, 2.738]}}}, "run_times": ["PBEsol relaxation, in the DFT code (96 atoms): 39 s on 32 vCPUs (Intel Xeon).", "PBEsol relaxation and search for lower states of the perfect supercell, in the DFT code (96 atoms): 91 s on 32 vCPUs (AMD EPYC).", "PBEsol relaxation and search for lower states, in the DFT code (96 atoms): 341 s on 32 vCPUs (Intel Xeon).", "PBEsol relaxations and searches for lower states under strain of the perfect supercell, in the DFT code, 3 runs (96 atoms): 197 to 378 s each on 32 vCPUs (AMD EPYC).", "PBEsol relaxations and searches for lower states under strain, in the DFT code, 3 runs (96 atoms): 349 to 1,607 s each on 32 vCPUs (AMD EPYC, Intel Xeon).", "r²SCAN relaxation and search for lower states of the perfect supercell, in the DFT code (96 atoms): 160 s on 32 vCPUs (AMD EPYC).", "r²SCAN relaxation and search for lower states, in the DFT code (96 atoms): 427 s on 32 vCPUs (Intel Xeon).", "RPBE relaxation and search for lower states of the perfect supercell, in the DFT code (96 atoms): 89 s on 32 vCPUs (AMD EPYC).", "RPBE relaxation and search for lower states, in the DFT code (96 atoms): 366 s on 32 vCPUs (Intel Xeon)."]}